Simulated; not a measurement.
{"material": "amorphous La₀.₈Be₀.₂O₁.₀₂N₀.₂₅ on monolayer WS₂", "family": "amorphous insulators on monolayer channels", "design": {"channel": "WS2", "host": "La", "guest": "Be", "share": 0.2, "nitrogen": 0.2}, "what": "one cell of amorphous La₀.₈Be₀.₂O₁.₀₂N₀.₂₅", "formula": "Be9La35N11O45", "method": "Quenched from the melt with the learned potential PET-MAD, which also gave the vibrations, and relaxed with its cell in r²SCAN (our DFT code). The gap with vibrations is from one snapshot, so its difference from the gap at rest is noisy. A gap is at Γ. It passes over one filled level for every 20 anions, and up to as many empty ones that are spread over fewer than ten atoms. The optical permittivity is from r²SCAN in VASP.", "check_against_measurements": {"summary": "This method failed its check, against 20 barriers for holes by photoemission on MoS₂ and WS₂ of one or more layers. A change of insulator was 1.31 eV off (root mean square), where 0.5 was allowed and predicting no change gives 1.28. The values were 1.0 eV off, and the worst, one each of TiO₂ and ZnO, 2.5 eV. Three changes of channel on silica were 0.95 eV off, against 0.57. Six conduction edges by internal photoemission were from 0.4 eV too low to 1.4 eV too high. These figures are from before hydrogen was tethered to the anions in the melt. The channel's gap, which the barrier for electrons subtracts, is unchecked, as are the density, the permittivity and the bonds.", "properties": {}}, "caveats": ["By our own rule, a cell is partly crystallised if its cations' strongest Bragg peak is over half a perfect crystal's. Glassy ones have 0.15 to 0.4 of it, and some lie between.", "The hybrid's gaps of these glasses can miss those of real films by about 2 eV either way. Silica's is 9.9 eV against a measured 8.9 (Afanas'ev and Stesmans, 2000)."], "quench_ps": 13.8, "partly_crystallised": false, "density_g_cm3": 5.489, "optical_permittivity_zz": 4.377, "gap_ev": {"r2scan": 2.309, "hse06": 3.059, "dielectric_dependent_pbe0": 3.628, "dielectric_dependent_pbe0_with_vibrations": 3.43}, "cations": {"Be": {"anions_around": 3.111, "median_bond_angstrom": 1.58}, "La": {"anions_around": 6.0, "median_bond_angstrom": 2.462}}, "largest_force_left_ev_angstrom": 1.052, "structure_from_learned_potential": {"lattice_angstrom": [[12.16, 0.0, 0.0], [0.0, 12.16, 0.0], [0.0, 0.0, 12.16]], "sites_fractional": [["La", 0.5336, 0.566, 0.0136], ["La", 0.5407, 0.4581, 0.4556], ["O", 0.6733, 0.4576, 0.6112], ["Be", 0.9491, 0.543, 0.9338], ["Be", 0.3471, 0.7988, 0.901], ["O", 0.8324, 0.2352, 0.4307], ["La", 0.0081, 0.3186, 0.4522], ["Be", 0.692, 0.0432, 0.6715], ["O", 0.3791, 0.659, 0.2383], ["O", 0.4292, 0.0125, 0.029], ["La", 0.573, 0.7878, 0.8278], ["N", 0.103, 0.906, 0.204], ["La", 0.3899, 0.1819, 0.114], ["Be", 0.6638, 0.1942, 0.8174], ["O", 0.667, 0.932, 0.7294], ["O", 0.4997, 0.7371, 0.6208], ["N", 0.1664, 0.4127, 0.2849], ["La", 0.0115, 0.4811, 0.1689], ["O", 0.1983, 0.6759, 0.7082], ["O", 0.9686, 0.8945, 0.7307], ["La", 0.7369, 0.5039, 0.7922], ["La", 0.2561, 0.2213, 0.6601], ["La", 0.6548, 0.8047, 0.3031], ["N", 0.6351, 0.943, 0.4529], ["O", 0.8047, 0.6652, 0.6774], ["O", 0.6164, 0.1423, 0.7077], ["N", 0.6039, 0.6666, 0.1641], ["O", 0.8053, 0.0702, 0.6196], ["La", 0.6793, 0.8052, 0.5778], ["O", 0.9314, 0.6127, 0.0372], ["La", 0.7629, 0.3011, 0.9944], ["O", 0.8935, 0.4287, 0.918], ["Be", 0.4619, 0.6912, 0.5087], ["O", 0.2405, 0.7716, 0.9598], ["Be", 0.4721, 0.2405, 0.5423], ["La", 0.1462, 0.577, 0.4127], ["La", 0.7822, 0.7387, 0.0512], ["La", 0.6422, 0.0405, 0.0812], ["O", 0.0215, 0.5715, 0.8338], ["La", 0.3867, 0.8483, 0.1254], ["O", 0.7653, 0.097, 0.2319], ["O", 0.1712, 0.419, 0.5272], ["La", 0.0211, 0.026, 0.6091], ["La", 0.8033, 0.0419, 0.418], ["La", 0.6888, 0.2648, 0.2903], ["La", 0.2867, 0.2938, 0.3946], ["O", 0.2047, 0.3991, 0.7687], ["O", 0.163, 0.5372, 0.0577], ["O", 0.5128, 0.9232, 0.2324], ["N", 0.6272, 0.4252, 0.928], ["O", 0.4008, 0.5348, 0.832], ["O", 0.0617, 0.6518, 0.2512], ["O", 0.7654, 0.2723, 0.7975], ["N", 0.5989, 0.1716, 0.9327], ["O", 0.8316, 0.1, 0.0019], ["O", 0.68, 0.8887, 0.9596], ["O", 0.7144, 0.4478, 0.3699], ["La", 0.9982, 0.7127, 0.7004], ["Be", 0.8176, 0.4454, 0.2972], ["O", 0.3835, 0.8667, 0.8009], ["N", 0.3262, 0.6623, 0.4832], ["La", 0.3101, 0.5082, 0.6424], ["O", 0.5447, 0.1657, 0.2095], ["N", 0.4112, 0.3538, 0.5834], ["O", 0.0058, 0.6631, 0.5123], ["La", 0.4583, 0.3497, 0.8616], ["La", 0.3001, 0.8122, 0.6299], ["La", 0.7408, 0.2709, 0.6022], ["O", 0.4496, 0.755, 0.9705], ["La", 0.083, 0.7608, 0.0753], ["La", 0.9592, 0.7881, 0.3543], ["O", 0.4256, 0.3984, 0.311], ["O", 0.9279, 0.4787, 0.3533], ["O", 0.067, 0.1982, 0.6931], ["O", 0.3567, 0.1842, 0.8147], ["O", 0.5801, 0.2394, 0.465], ["O", 0.3921, 0.1402, 0.5304], ["O", 0.3902, 0.3675, 0.0409], ["La", 0.8423, 0.9673, 0.8641], ["La", 0.1677, 0.006, 0.3644], ["O", 0.8256, 0.849, 0.2193], ["N", 0.9786, 0.9682, 0.4234], ["La", 0.307, 0.4808, 0.1745], ["N", 0.5254, 0.6604, 0.3936], ["La", 0.4934, 0.0572, 0.3833], ["O", 0.1923, 0.9426, 0.5538], ["La", 0.825, 0.5566, 0.5101], ["La", 0.9329, 0.9993, 0.1436], ["La", 0.0143, 0.3649, 0.766], ["Be", 0.3896, 0.6645, 0.3669], ["N", 0.927, 0.8669, 0.0017], ["O", 0.6717, 0.6514, 0.905], ["O", 0.3163, 0.1252, 0.2811], ["O", 0.8188, 0.3796, 0.188], ["Be", 0.5151, 0.6434, 0.2564], ["O", 0.9108, 0.397, 0.6087], ["O", 0.1356, 0.1788, 0.4564], ["La", 0.4761, 0.0505, 0.8347], ["La", 0.2167, 0.5763, 0.8841], ["O", 0.7867, 0.7327, 0.4336]]}, "structure_after_r2scan": {"lattice_angstrom": [[12.093, -0.349, -0.285], [-0.349, 11.954, 0.21], [-0.285, 0.21, 12.194]], "sites_fractional": [["La", 0.5521, 0.5757, 0.017], ["La", 0.5395, 0.4584, 0.4857], ["O", 0.6745, 0.4643, 0.6254], ["Be", 0.9646, 0.54, 0.9453], ["Be", 0.3521, 0.8032, 0.8927], ["O", 0.8412, 0.2506, 0.4104], ["La", 0.0198, 0.3216, 0.4727], ["Be", 0.6967, 0.0697, 0.6684], ["O", 0.3161, 0.6359, 0.277], ["O", 0.4516, 0.9612, 0.036], ["La", 0.5755, 0.7917, 0.809], ["N", 0.1692, 0.9708, 0.1656], ["La", 0.349, 0.0721, 0.1455], ["Be", 0.6806, 0.2193, 0.8118], ["O", 0.6566, 0.9563, 0.7153], ["O", 0.5297, 0.7593, 0.6165], ["N", 0.1537, 0.4058, 0.2731], ["La", 0.9907, 0.483, 0.1732], ["O", 0.2087, 0.675, 0.7178], ["O", 0.9212, 0.8888, 0.6895], ["La", 0.7623, 0.5152, 0.7876], ["La", 0.2512, 0.2143, 0.6788], ["La", 0.6227, 0.7948, 0.3108], ["N", 0.6712, 0.9598, 0.4282], ["O", 0.8225, 0.6588, 0.6643], ["O", 0.6321, 0.1727, 0.6977], ["N", 0.5267, 0.6727, 0.1758], ["O", 0.8121, 0.0911, 0.6264], ["La", 0.7321, 0.8468, 0.5767], ["O", 0.935, 0.6297, 0.025], ["La", 0.7823, 0.289, 0.019], ["O", 0.943, 0.4147, 0.9829], ["Be", 0.4698, 0.6988, 0.5213], ["O", 0.2439, 0.7759, 0.9526], ["Be", 0.4544, 0.2298, 0.5587], ["La", 0.1467, 0.6008, 0.3862], ["La", 0.8048, 0.7642, 0.0357], ["La", 0.6374, 0.0204, 0.0641], ["O", 0.9982, 0.5608, 0.8259], ["La", 0.3834, 0.7876, 0.1321], ["O", 0.8177, 0.1067, 0.124], ["O", 0.1716, 0.4463, 0.5075], ["La", 0.9976, 0.0357, 0.5761], ["La", 0.7973, 0.0829, 0.3195], ["La", 0.5912, 0.32, 0.2355], ["La", 0.2862, 0.298, 0.3883], ["O", 0.1919, 0.3958, 0.7712], ["O", 0.1561, 0.562, 0.0637], ["O", 0.4427, 0.9079, 0.2746], ["N", 0.6225, 0.3988, 0.0077], ["O", 0.372, 0.4797, 0.9712], ["O", 0.038, 0.6883, 0.2422], ["O", 0.7784, 0.3099, 0.8033], ["N", 0.6274, 0.1581, 0.9209], ["O", 0.954, 0.1505, 0.9117], ["O", 0.7035, 0.8948, 0.9345], ["O", 0.7053, 0.4152, 0.3974], ["La", 0.0085, 0.716, 0.6874], ["Be", 0.8147, 0.3722, 0.3362], ["O", 0.3882, 0.8778, 0.7924], ["N", 0.3258, 0.6743, 0.5058], ["La", 0.2874, 0.506, 0.6372], ["O", 0.5843, 0.1278, 0.234], ["N", 0.3828, 0.3426, 0.5776], ["O", 0.0058, 0.6778, 0.497], ["La", 0.4583, 0.3043, 0.9512], ["La", 0.2986, 0.8235, 0.6252], ["La", 0.7451, 0.2829, 0.5749], ["O", 0.4439, 0.7229, 0.9335], ["La", 0.0981, 0.781, 0.0698], ["La", 0.9268, 0.8047, 0.3377], ["O", 0.4651, 0.4589, 0.2867], ["O", 0.924, 0.4615, 0.3595], ["O", 0.0547, 0.2019, 0.6673], ["O", 0.3532, 0.1738, 0.8355], ["O", 0.5352, 0.2469, 0.4598], ["O", 0.4114, 0.1109, 0.6029], ["O", 0.3973, 0.2755, 0.1277], ["La", 0.8551, 0.9944, 0.8387], ["La", 0.1674, 0.0052, 0.3656], ["O", 0.7811, 0.8474, 0.2045], ["N", 0.9667, 0.997, 0.3803], ["La", 0.2978, 0.4611, 0.1581], ["N", 0.5103, 0.6471, 0.4095], ["La", 0.5038, 0.0491, 0.4055], ["O", 0.1558, 0.923, 0.556], ["La", 0.8303, 0.558, 0.4982], ["La", 0.0006, 0.0617, 0.0821], ["La", 0.9938, 0.326, 0.7928], ["Be", 0.3762, 0.6636, 0.3879], ["N", 0.9518, 0.8965, 0.9927], ["O", 0.6829, 0.6528, 0.8878], ["O", 0.3267, 0.1215, 0.3254], ["O", 0.7896, 0.3476, 0.209], ["Be", 0.4842, 0.5887, 0.2819], ["O", 0.9109, 0.396, 0.6124], ["O", 0.1574, 0.1803, 0.4667], ["La", 0.4839, 0.061, 0.7893], ["La", 0.2165, 0.5706, 0.8919], ["O", 0.7727, 0.7305, 0.4267]]}, "run_times": ["r²SCAN and HSE06 on the channel in our DFT code, 2 runs (3 to 12 atoms): 22 to 28 s each on 16 vCPUs (AMD EPYC, Intel Xeon).", "melt, quench and vibrations of the glass with PET-MAD, 6 runs (100 atoms): 1,671 to 2,107 s each on 4 vCPUs (AMD EPYC).", "r²SCAN relaxation of the glass in our DFT code, 6 runs (100 atoms): 109 to 633 s each on 16 vCPUs (AMD EPYC).", "levels of the glass in our DFT code, once with HSE06 and twice with dielectric-dependent PBE0, 6 runs (100 atoms): 277 to 577 s each on 16 vCPUs (AMD EPYC).", "melt and quench of the film with PET-MAD, 16 runs (123 atoms): 926 to 7,064 s each on 4 vCPUs (AMD EPYC, Intel Xeon).", "relaxation of the sheet on the film with PET-MAD and D3, 16 runs (159 atoms): 321 to 2,666 s each on 4 vCPUs (AMD EPYC, Intel Xeon).", "r²SCAN+rVV10 relaxation of the stack in our DFT code, 16 runs (159 atoms): 98 to 328 s each on 16 vCPUs (AMD EPYC, Intel Xeon)."]}